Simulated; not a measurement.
{"material": "I4/mcm Nb₅Si₃(101) on I4/mcm Mo₅Si₃(101)", "family": "joints between two conductors", "design": {"substrate": "Mo5Si3", "film": "Nb5Si3", "fit": 1}, "method": "One abrupt interface between two stoichiometric slabs in vacuum, at 0 K, with the film strained to the substrate. Indices are on the axes of each space group's standard setting. Each crystal was relaxed beforehand in r²SCAN+rVV10 in VASP. The learned potential PET-MAD ranked its faces and endings, and with D3 chose the arrangement, and but for magnetic metals and some other magnets set the film's thinning and inner displacements and each slab's far face, which DFT holds as they are. r²SCAN+rVV10 in our DFT code (PAW, 480 eV, dipole correction) relaxed up to 6 Å on each side of the interface, and the same atoms of each slab alone, for up to three pairs of endings. The values are those of the pair with the highest work of separation less the cost of its two cuts, which is the potential's less what the bare slabs gain in DFT.", "check_against_measurements": {"summary": "The works were compared with published values for 30 pairs. The 6 pairs of solid elements, whose values rest on estimated surface energies, were 0.27 J/m² off (root mean square), but the 24 of a metal on a carbide, nitride or boride, mostly measured as liquid drops and then raised by 28% (the median by which the solid metals' calculated surface energies exceed their liquids' measured surface tensions), were 1.3 J/m² too high on average, and their differences hardly beat predicting none (1.15 against 1.26 J/m²). The work functions of 41 faces, nearly all of elements, were 0.31 eV off, and 0.11 eV too low on average. Works between other compounds, and the distance, are unchecked. About a fifth of the library was added after this comparison: most of its magnets, ordered alloys and semimetals, every crystal of over 24 atoms, and those with Pr, Nd or a noble gas.", "properties": {"work of separation": {"bar": "missed, with an error in a change of 1.18 J/m², against a bar of 0.45 and 1.44 for predicting no change", "least_change_taken_as_resolved": "1.45 J/m²"}, "contact potential": {"bar": "missed, with an error in a change of 0.41 eV, against a bar of 0.30 and 0.82 for predicting no change", "least_change_taken_as_resolved": "0.45 eV"}}}, "warnings": ["Nothing tests how far the two crystals would react in time, or whether this interface could be grown. Other faces, endings or oxygen contents can give very different values."], "substrate": {"formula": "Mo5Si3", "space_group": "I4/mcm", "lattice_lengths_A": [9.634, 9.634, 4.892], "face": "(101)", "cells_in_the_ending": 1, "outer_planes_before_relaxing": "MoSi, Mo₂Si at 0.4 Å, Si at 0.7 Å, Mo at 1.1 Å", "on_the_relaxed_bare_face": "each element's outermost atom lies at a depth of 0.0 Å for Si and 0.3 Å for Mo", "bare_work_function_eV": 4.5}, "film": {"formula": "Nb5Si3", "space_group": "I4/mcm", "lattice_lengths_A": [10.031, 10.031, 5.051], "face": "(101)", "cells_in_the_ending": 1, "outer_planes_before_relaxing": "Nb, Nb at 0.7 Å, NbSi at 1.2 Å, Nb₂Si at 1.5 Å", "on_the_relaxed_bare_face": "each element's outermost atom lies at a depth of 0.0 Å for Nb and 0.7 Å for Si", "note": "The lattice lengths are the unstrained crystal's, and the bare levels the strained film's.", "bare_work_function_eV": 3.76}, "fit": "1 cell of Nb₅Si₃(101) on 1 of Mo₅Si₃(101), with [11-1] along [1-1-1], in 52.0 Å² and 96 atoms; the film is strained by −3.8% and −4.0% in the plane and +4.1% along its normal", "values": {"work_of_separation_J_per_m2": 5.71, "shortest_distance_across_A": 2.5, "contact_potential_eV": -0.74}, "standard_errors": {"work_of_separation_J_per_m2": 0.15, "contact_potential_eV": 0.27, "shortest_distance_across_A": 0.02}, "definitions": {"work_of_separation_J_per_m2": "The energy to part the interface into two relaxed slabs, with the film still strained.", "shortest_distance_across_A": "The shortest distance between an atom of the substrate and one of the film.", "contact_potential_eV": "The film's work function less the substrate's, on the bare faces that join.", "standard_errors": "Rough allowances for tied endings, a field in a slab, charge in r²SCAN's bands or a semimetal's gap on the k-mesh. They aren't statistical, and leave out the method's own error."}, "search": ["the learned potential PET-MAD, with D3's dispersion, relaxed 108 placings of 9 pairs of endings, and has a work of separation of 6.10 J/m² for this one", "Mo₅Si₃ ends, before relaxing and in one cell of its face, in MoSi, Mo₂Si at 0.4 Å, Si at 0.7 Å, Mo at 1.1 Å", "Nb₅Si₃ ends, before relaxing and in one cell of its face, in Nb, Nb at 0.7 Å, NbSi at 1.2 Å, Nb₂Si at 1.5 Å"], "other_endings": ["in the same DFT with Mo₅Si₃ ending in Mo, Mo at 0.7 Å, MoSi at 1.2 Å, Mo₂Si at 1.5 Å and Nb₅Si₃ ending in NbSi, Nb₂Si at 0.4 Å, Si at 0.8 Å, Nb at 1.2 Å, which ranks 0.02 J/m² behind: contact potential −0.21 eV and work of separation 5.67 J/m², with a bare work function of 4.26 eV for Mo₅Si₃, a bare work function of 4.05 eV for Nb₅Si₃ and Si–Si nearest across (its joined cell's furthest atom, of Nb, moved 0.11 Å)", "in the same DFT with Mo₅Si₃ ending in Mo, MoSi at 0.5 Å, Mo₂Si at 0.8 Å, Si at 1.1 Å and Nb₅Si₃ ending in Nb, NbSi at 0.5 Å, Nb₂Si at 0.8 Å, Si at 1.2 Å, which ranks 0.03 J/m² behind: contact potential −0.61 eV and work of separation 5.41 J/m², with a bare work function of 4.52 eV for Mo₅Si₃, a bare work function of 3.91 eV for Nb₅Si₃ and Si–Si nearest across (its joined cell's furthest atom, of Nb, moved 0.11 Å)", "another pair of endings ties with the first, in this ranking or in the potential's alone, so its values could have come first"], "bonding": "shortest distance across 2.50 Å (Nb–Mo, the film's atom first); contacts within 1.17 times their covalent radii and 0.7 Å of both atoms' shortest: Nb–Mo 30.7 per nm² at 2.50–3.30 Å, Si–Si 1.9 per nm² at 2.53 Å, Nb–Si 21.1 per nm² at 2.58–2.98 Å, Si–Mo 9.6 per nm² at 2.59–3.01 Å", "structure": {"cell_A": [[7.238, 0.0, 0.0], [0.827, 7.19, 0.0], [0.0, 0.0, 40.32]], "symbols": "Mo Mo Si Mo Mo Si Mo Si Mo Mo Si Mo Mo Si Mo Si Mo Mo Si Mo Mo Si Mo Si Mo Mo Si Mo Mo Si Mo Si Mo Mo Si Mo Mo Si Mo Si Mo Mo Si Mo Mo Si Mo Si Si Nb Nb Si Nb Si Nb Nb Si Nb Nb Si Nb Si Nb Nb Si Nb Nb Si Nb Si Nb Nb Si Nb Nb Si Nb Si Nb Nb Si Nb Nb Si Nb Si Nb Nb Si Nb Nb Si Nb Si Nb Nb", "substrate_atoms": 48, "positions_from_the_learned_potential_A": [[5.94, 2.34, 7.21], [3.89, 6.49, 7.73], [1.04, 2.91, 7.83], [6.78, 4.98, 8.23], [0.63, 0.46, 8.15], [4.41, 4.05, 8.03], [3.27, 1.76, 8.48], [5.3, 0.2, 8.38], [2.18, 4.84, 9.01], [6.07, 2.45, 9.64], [3.09, 7.01, 10.1], [5.1, 5.49, 10.24], [7.76, 6.93, 10.34], [3.74, 3.33, 10.39], [1.38, 2.19, 10.52], [7.35, 4.36, 10.76], [4.26, 0.91, 11.17], [2.35, 4.99, 11.81], [6.51, 1.5, 12.23], [5.23, 3.68, 12.44], [6.93, 6.17, 12.56], [2.89, 2.58, 12.56], [1.54, 0.38, 12.67], [4.37, 6.05, 12.92], [0.55, 3.38, 13.31], [4.41, 1.04, 13.98], [1.44, 5.55, 14.37], [3.44, 4.04, 14.62], [6.11, 5.44, 14.73], [2.07, 1.84, 14.73], [6.97, 0.74, 14.84], [5.69, 2.9, 15.09], [3.43, 6.61, 15.48], [0.71, 3.52, 16.14], [4.86, 0.05, 16.56], [3.58, 2.21, 16.78], [5.27, 4.7, 16.9], [1.25, 1.1, 16.89], [0.71, 6.09, 17.01], [2.71, 4.57, 17.26], [6.15, 1.91, 17.64], [3.58, 6.75, 18.32], [6.99, 4.07, 18.69], [1.78, 2.55, 18.94], [4.46, 3.96, 19.08], [0.42, 0.36, 19.05], [6.17, 6.46, 19.21], [4.05, 1.43, 19.43], [7.29, 4.49, 33.11], [1.39, 2.3, 32.94], [7.63, 6.98, 33.02], [3.77, 3.3, 33.0], [5.05, 5.58, 32.6], [2.99, 7.05, 32.62], [6.05, 2.45, 32.1], [2.17, 4.8, 31.55], [5.21, 0.27, 30.95], [3.15, 1.78, 30.83], [0.47, 0.35, 30.66], [4.47, 3.97, 30.64], [6.8, 5.06, 30.4], [0.9, 2.89, 30.23], [3.99, 6.37, 29.8], [5.8, 2.31, 29.13], [1.67, 5.8, 28.73], [2.97, 3.6, 28.52], [1.23, 1.12, 28.33], [5.29, 4.69, 28.3], [6.64, 6.88, 28.11], [3.77, 1.22, 27.89], [7.61, 3.94, 27.48], [3.76, 6.17, 26.83], [6.78, 1.7, 26.41], [4.73, 3.24, 26.2], [2.08, 1.8, 25.98], [6.08, 5.43, 25.98], [1.18, 6.52, 25.76], [2.46, 4.31, 25.56], [4.77, 0.63, 25.15], [7.37, 3.73, 24.5], [2.46, 0.05, 24.08], [4.56, 5.03, 23.87], [2.84, 2.56, 23.66], [6.88, 6.11, 23.66], [0.17, 1.11, 23.46], [5.38, 2.66, 23.21], [1.97, 5.37, 22.82], [4.52, 0.42, 22.16], [1.11, 3.13, 21.8], [6.32, 4.68, 21.5], [3.67, 3.23, 21.32], [7.67, 6.85, 21.32], [1.93, 0.76, 21.15], [4.07, 5.76, 20.89], [6.36, 2.05, 20.52], [1.77, 5.13, 19.86]], "relaxed_positions_A": [[5.94, 2.34, 7.21], [3.89, 6.49, 7.73], [1.04, 2.91, 7.83], [6.78, 4.98, 8.23], [0.63, 0.46, 8.15], [4.41, 4.05, 8.03], [3.27, 1.76, 8.48], [5.3, 0.2, 8.38], [2.18, 4.84, 9.01], [6.07, 2.45, 9.64], [3.09, 7.01, 10.1], [5.1, 5.49, 10.24], [7.76, 6.93, 10.34], [3.74, 3.33, 10.39], [1.38, 2.19, 10.52], [7.35, 4.36, 10.76], [4.26, 0.91, 11.17], [2.35, 4.99, 11.81], [6.51, 1.5, 12.23], [5.23, 3.68, 12.44], [6.93, 6.17, 12.56], [2.89, 2.58, 12.56], [1.54, 0.38, 12.67], [4.37, 6.05, 12.92], [0.55, 3.38, 13.31], [4.41, 1.04, 13.98], [1.42, 5.56, 14.36], [3.41, 4.05, 14.63], [6.11, 5.44, 14.74], [2.07, 1.85, 14.74], [6.96, 0.76, 14.83], [5.69, 2.92, 15.09], [3.43, 6.62, 15.44], [0.72, 3.53, 16.19], [4.85, 0.03, 16.58], [3.6, 2.19, 16.79], [5.27, 4.71, 16.91], [1.26, 1.1, 16.9], [0.72, 6.09, 17.01], [2.73, 4.58, 17.28], [6.16, 1.9, 17.61], [3.58, 6.77, 18.35], [6.97, 4.08, 18.73], [1.78, 2.56, 18.96], [4.46, 3.96, 19.11], [0.41, 0.38, 19.07], [6.16, 6.49, 19.22], [4.03, 1.44, 19.46], [7.27, 4.46, 33.18], [1.37, 2.28, 33.0], [7.61, 6.96, 33.08], [3.75, 3.28, 33.06], [5.03, 5.56, 32.66], [2.98, 7.03, 32.69], [6.03, 2.42, 32.16], [2.16, 4.77, 31.61], [5.19, 0.24, 31.02], [3.13, 1.76, 30.89], [0.45, 0.33, 30.73], [4.45, 3.95, 30.7], [6.79, 5.03, 30.46], [0.88, 2.86, 30.29], [3.97, 6.34, 29.86], [5.78, 2.28, 29.19], [1.66, 5.78, 28.8], [2.95, 3.58, 28.59], [1.22, 1.1, 28.39], [5.27, 4.67, 28.36], [6.62, 6.86, 28.17], [3.75, 1.19, 27.96], [7.59, 3.91, 27.54], [3.75, 6.15, 26.89], [6.76, 1.67, 26.48], [4.72, 3.21, 26.26], [2.06, 1.78, 26.04], [6.07, 5.4, 26.04], [1.16, 6.49, 25.82], [2.45, 4.29, 25.6], [4.76, 0.6, 25.21], [7.35, 3.7, 24.56], [2.44, 0.03, 24.13], [4.55, 5.02, 23.89], [2.82, 2.53, 23.7], [6.87, 6.09, 23.69], [0.14, 1.08, 23.53], [5.36, 2.64, 23.26], [1.96, 5.34, 22.87], [4.52, 0.4, 22.22], [1.1, 3.12, 21.84], [6.32, 4.67, 21.52], [3.66, 3.22, 21.37], [7.67, 6.84, 21.35], [1.92, 0.76, 21.2], [4.06, 5.75, 20.94], [6.34, 2.06, 20.56], [1.79, 5.14, 19.87]], "largest_force_eV_per_A": 0.039}, "run_times": ["structure search with the learned potential PET-MAD and D3 (96 atoms): 849 s on 16 vCPUs (AMD EPYC).", "r²SCAN+rVV10 relaxation of a slab in our DFT code, 9 runs (48 to 96 atoms): 48 to 145 s each on 16 vCPUs (AMD EPYC, Intel Xeon).", "r²SCAN+rVV10 single point of a slab in our DFT code, 9 runs (48 to 96 atoms): 50 to 396 s each on 16 vCPUs (AMD EPYC, Intel Xeon)."]}